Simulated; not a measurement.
{"formula": "K2Pd3PaS6", "space_group": "Fmmm", "property": "electric field gradients and quadrupole couplings", "method": {"name": "r²SCAN", "program": "dft", "known_error": "In our tests on 74 crystals, 83 quadrupole couplings of various elements lay typically 10% from the measured ones, and within 25% four times in five, though small ones can be far off."}, "notes": ["The gradients are for atoms at rest. Vzz is the tensor's principal value of largest size. A coupling is the size of eQVzz/h, for the isotope's tabulated quadrupole moment Q (Stone, IAEA, INDC(NDS)-0833, 2021). A site's number counts its element's sites in the structure's order.", "Spin–orbit coupling is left out, which can move the gradients at and beside Pa. In our tests it moved some heavy elements' by next to nothing, and Bi's in Bi₂Se₃ by over half.", "The remaining notes are on the crystal's structure and ground state.", "Few compounds of Pa have been made, so a missing competing phase is likelier than usual."], "caution": "Some of these results are doubtful; see the notes after them.", "structure": {"cell": {"a": 9.759, "b": 14.198, "c": 16.757}, "sites": [["K", "8f", 0.25, 0.25, 0.25], ["K", "8h", 0, 0.2096, 0], ["Pd", "8g", 0.3243, 0, 0], ["Pd", "16n", 0.1608, 0, 0.1569], ["Pa", "8i", 0, 0, 0.3307], ["S", "16m", 0, 0.1147, 0.2015], ["S", "32p", 0.1865, 0.1147, 0.3976]], "relaxed_in": "r²SCAN", "starting_structure": "a guess, made by putting other elements into another crystal's structure, and relaxing or resizing it with learned potentials"}, "values": {"sites": {"K1": {"Vzz_1e21_V_per_m2": 0.17, "asymmetry": 0.53, "Vzz_axis": "along a", "isotope": "39K", "quadrupole_coupling_size_MHz": 0.247, "highest_NQR_line_MHz": 0.129}, "K2": {"Vzz_1e21_V_per_m2": 0.39, "asymmetry": 0.33, "Vzz_axis": "along b", "isotope": "39K", "quadrupole_coupling_size_MHz": 0.566, "highest_NQR_line_MHz": 0.288}, "Pd1": {"Vzz_1e21_V_per_m2": null}, "Pd2": {"Vzz_1e21_V_per_m2": null}, "Pa": {"Vzz_1e21_V_per_m2": null}, "S1": {"Vzz_1e21_V_per_m2": -9.56, "asymmetry": 0.15, "isotope": "33S", "quadrupole_coupling_size_MHz": 16.0, "highest_NQR_line_MHz": 8.05}, "S2": {"Vzz_1e21_V_per_m2": -10.2, "asymmetry": 0.16, "isotope": "33S", "quadrupole_coupling_size_MHz": 17.2, "highest_NQR_line_MHz": 8.62}}}, "ground_state": {"method": "r²SCAN", "program": "dft", "energy_above_hull_meV_per_atom": 9, "magnetic_order": "none"}, "notes_on_the_results": {"notes": ["In 10²¹ V/m², Vzz comes out as +2.65 (asymmetry 0.33) at Pd1 and +2.07 (asymmetry 0.42) at Pd2. That isn't given as a value, since it's what is left of large parts that cancel, on which our codes have disagreed.", "In 10²¹ V/m², Vzz comes out as −24.8 (asymmetry 0.20) at Pa. That isn't given as a value, since the f shell may be partly filled, and this calculation can't be relied on for which of its orbitals are filled.", "At S1 and S2, a coarser mesh of k-points may change the gradient by up to a quarter, or by 0.04 × 10²¹ V/m² where it is small.", "The remaining notes are on the crystal's structure and ground state.", "The ground state's Fermi level lies about 0.2 eV above a gap of about 1.1 eV, with 2 electrons between them for every 24 atoms. r²SCAN puts the filled 5f levels of protactinium too high and the empty ones too low, which can close a gap."]}, "run_times": {"this_property": ["r²SCAN single point with electric field gradients, 2 runs (24 atoms): 41 s (189 k-points) and 83 s (360 k-points) on 16 vCPUs (Intel Xeon)."]}}